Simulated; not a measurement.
{"film": "amorphous In–Zn oxide (In:Zn = 1:1)", "defect": "none", "method": "Plane-wave PAW DFT in VASP 6.6.1, with the potentials In_d, Ga_d_GW, Zn, O and H, at 450 eV, in a periodic amorphous cell of about 72 metal atoms, made self-consistent at the one k-point (¼, ¼, ¼). Each run begins with a rough one in PBEsol, which in a charged cell gives a BRMIX warning, as it starts from neutral atoms. Every run is a single point at a structure that r²SCAN relaxed in our DFT code, in a cell that a learned potential had quenched. The O K edge is the absorption of X-rays by one O's 1s electron, in the dipole approximation, as the mean of three polarisations. The cell is made self-consistent, without spin, with a whole 1s electron or half of one taken from that O and from the cell, in the meta-GGA r²SCAN or LAK. With that density held, the empty levels are found at four special k-points. A line's energy is its level, plus the cost in total energy of the whole hole in the same functional, plus one constant for each method, which puts crystalline ZnO's highest peak at 537.6 eV, the median of seven published spectra, which span 1.1 eV. Lines are Gaussians, 1 eV wide at half height, and there are no vibrations or excitations of a second electron. Everything is for 528 to 548 eV. The edge is where the cross-section first reaches 0.25 Mb, the mean energy is weighted by it, and a peak is a maximum that stands out by 3% of the highest. An initial-state shift is the depth of r²SCAN's 1s level with no hole, less the mean in the perfect cell. The O were drawn at random. In, Ga and Zn count as bonded to O within 2.65, 2.35 and 2.5 Å, and to H within 2.45, 2.2 and 2.25, and H to O within 1.3.", "film's_making": "The film is modelled by 7 cubic, periodic and stoichiometric cells of 162 atoms, with no surface and no hydrogen of their own. A learned potential cooled each from a melt, at 10 K/ps from 1,900 to 700 K, at no pressure. 5 more of this film's cells were dropped for beginning to crystallise. r²SCAN relaxed the cells to zero pressure, though a cube keeps a shear stress of about 1 GPa, and aged them: it put a vacancy (neutral, and +2) or a proton at each O, or a hydride beside each metal atom, relaxed, undid that and relaxed again, and kept any form that was over 0.04 eV lower with no O–O or metal–metal bond. A wider search can still find lower ones. A sputtered or ALD film isn't made so, and its structure may differ.", "known_errors": "At three sites in r²SCAN with a whole hole, a 3×3×3 mesh in place of the four k-points changed the cross-section by 1% on average, and moved the edge and peaks by at most 0.1 eV, though a faint peak can come or go. No larger cell was tried, and no second code has repeated a spectrum.", "lab_check": "Six measured peaks of crystalline β-Ga₂O₃, In₂O₃ and Mg(OH)₂ were compared with our nearest ones. On the scale that we had fixed beforehand, from the highest peaks of ZnO and MgO, r²SCAN's with a whole hole were 1.0 eV off on average, or 30% of the peaks' spacing, which misses our bar of 15%. That matched different peaks of MgO, so after seeing the spectra we set the scale here on ZnO alone. On it the miss is 0.5 eV (15%) with a whole hole in either functional, which is no fresh test. Half a hole does as well on the oxides, but gives no separate first peak in the hydroxide. The heights weren't checked, and we found no measured spectrum of a film like these or of a defect.", "series": "O K edges: perfect cells of amorphous In–Zn oxide (In:Zn = 1:1)", "cell": {"name": "cell 6", "atoms": "In36 Zn36 O90", "side_Å": 12.78, "film's_density_g/cm³": 6.32}, "atoms": [{"O": "atom 93", "neighbours_(and_how_many_O_each_metal_has)": "Zn at 2.06 Å (4 O), Zn at 2.17 Å (5 O), In at 2.22 Å (6 O), In at 2.29 Å (6 O), In at 2.29 Å (6 O)", "initial-state_shift_in_r²SCAN_eV": -0.15, "cross-section_in_Mb_at_every_0.5_eV_from_528_eV": {"r²SCAN, whole hole": "0.00 0.00 0.00 0.00 0.00 0.02 0.06 0.13 0.21 0.38 0.69 0.98 1.07 1.00 0.85 0.81 0.86 0.82 0.83 0.81 0.77 0.78 0.86 0.89 0.76 0.59 0.48 0.38 0.31 0.28 0.25 0.22 0.22 0.23 0.23 0.22 0.23 0.25 0.28 0.29 0.30"}, "peaks_in_eV_(and_Mb)": {"r²SCAN, whole hole": "534.0 (1.07), 536.0 (0.86), 539.4 (0.90)", "r²SCAN, half a hole": "534.1 (1.05), 536.6 (1.03), 539.3 (1.22)", "LAK, whole hole": "533.9 (1.08), 539.4 (0.87)"}, "edge_eV": {"r²SCAN, whole hole": 532.16, "r²SCAN, half a hole": 531.99, "LAK, whole hole": 532.17}, "mean_energy_eV": {"r²SCAN, whole hole": 538.06, "r²SCAN, half a hole": 538.33, "LAK, whole hole": 538.06}}, {"O": "atom 112", "neighbours_(and_how_many_O_each_metal_has)": "Zn at 1.99 Å (4 O), Zn at 2.05 Å (4 O), Zn at 2.06 Å (4 O), In at 2.26 Å (5 O)", "initial-state_shift_in_r²SCAN_eV": 0.08, "cross-section_in_Mb_at_every_0.5_eV_from_528_eV": {"r²SCAN, whole hole": "0.00 0.00 0.00 0.00 0.00 0.02 0.09 0.24 0.48 0.75 0.96 1.11 1.10 0.84 0.71 0.76 0.69 0.59 0.57 0.55 0.51 0.50 0.53 0.57 0.59 0.57 0.56 0.58 0.56 0.52 0.46 0.40 0.36 0.36 0.36 0.33 0.30 0.30 0.32 0.34 0.37"}, "peaks_in_eV_(and_Mb)": {"r²SCAN, whole hole": "533.7 (1.14), 535.5 (0.76), 539.9 (0.59)", "r²SCAN, half a hole": "533.7 (1.19), 535.2 (0.99), 541.5 (0.72)", "LAK, whole hole": "533.6 (1.10), 535.4 (0.73), 539.9 (0.59)"}, "edge_eV": {"r²SCAN, whole hole": 531.53, "r²SCAN, half a hole": 531.34, "LAK, whole hole": 531.37}, "mean_energy_eV": {"r²SCAN, whole hole": 538.31, "r²SCAN, half a hole": 538.47, "LAK, whole hole": 538.26}}, {"O": "atom 81", "neighbours_(and_how_many_O_each_metal_has)": "Zn at 1.94 Å (4 O), Zn at 1.98 Å (5 O), In at 2.11 Å (5 O), In at 2.21 Å (6 O)", "initial-state_shift_in_r²SCAN_eV": 0.12, "cross-section_in_Mb_at_every_0.5_eV_from_528_eV": {"r²SCAN, whole hole": "0.00 0.00 0.00 0.00 0.00 0.01 0.03 0.09 0.20 0.32 0.51 0.82 1.11 1.12 0.97 0.80 0.74 0.79 0.85 0.83 0.75 0.67 0.63 0.59 0.58 0.55 0.49 0.42 0.39 0.36 0.36 0.36 0.38 0.41 0.41 0.39 0.37 0.33 0.32 0.32 0.33"}, "peaks_in_eV_(and_Mb)": {"r²SCAN, whole hole": "534.2 (1.15), 537.1 (0.86), 544.7 (0.41)", "r²SCAN, half a hole": "534.4 (1.15), 537.0 (1.07), 544.5 (0.50)", "LAK, whole hole": "534.1 (1.13), 537.1 (0.83), 544.7 (0.41)"}, "edge_eV": {"r²SCAN, whole hole": 532.23, "r²SCAN, half a hole": 532.13, "LAK, whole hole": 532.16}, "mean_energy_eV": {"r²SCAN, whole hole": 538.6, "r²SCAN, half a hole": 538.83, "LAK, whole hole": 538.54}}, {"O": "atom 141", "neighbours_(and_how_many_O_each_metal_has)": "Zn at 1.95 Å (4 O), Zn at 2.00 Å (5 O), In at 2.20 Å (6 O), In at 2.35 Å (6 O)", "initial-state_shift_in_r²SCAN_eV": -0.21, "cross-section_in_Mb_at_every_0.5_eV_from_528_eV": {"r²SCAN, whole hole": "0.00 0.00 0.00 0.00 0.01 0.04 0.10 0.21 0.37 0.60 0.81 1.02 1.20 1.10 0.86 0.68 0.62 0.60 0.58 0.56 0.54 0.53 0.50 0.53 0.61 0.60 0.50 0.43 0.42 0.43 0.48 0.49 0.49 0.47 0.40 0.33 0.31 0.31 0.33 0.33 0.32"}, "peaks_in_eV_(and_Mb)": {"r²SCAN, whole hole": "534.1 (1.21), 540.2 (0.62), 543.3 (0.50)", "r²SCAN, half a hole": "534.4 (1.22), 540.0 (0.74), 544.1 (0.59)", "LAK, whole hole": "534.0 (1.17), 540.2 (0.60), 544.0 (0.48)"}, "edge_eV": {"r²SCAN, whole hole": 531.64, "r²SCAN, half a hole": 531.44, "LAK, whole hole": 531.54}, "mean_energy_eV": {"r²SCAN, whole hole": 538.41, "r²SCAN, half a hole": 538.55, "LAK, whole hole": 538.38}}, {"O": "atom 79", "neighbours_(and_how_many_O_each_metal_has)": "Zn at 1.99 Å (4 O), Zn at 1.99 Å (4 O), In at 2.16 Å (5 O), In at 2.17 Å (6 O)", "initial-state_shift_in_r²SCAN_eV": -0.18, "cross-section_in_Mb_at_every_0.5_eV_from_528_eV": {"r²SCAN, whole hole": "0.00 0.00 0.00 0.00 0.00 0.02 0.07 0.16 0.33 0.55 0.74 0.89 0.98 0.89 0.78 0.73 0.68 0.65 0.67 0.76 0.82 0.74 0.67 0.59 0.57 0.58 0.58 0.54 0.49 0.46 0.45 0.44 0.39 0.34 0.32 0.32 0.33 0.34 0.33 0.33 0.34"}, "peaks_in_eV_(and_Mb)": {"r²SCAN, whole hole": "534.0 (0.98), 537.9 (0.82)", "r²SCAN, half a hole": "533.7 (0.94), 537.6 (0.93)", "LAK, whole hole": "533.9 (0.95), 537.8 (0.77), 540.8 (0.57)"}, "edge_eV": {"r²SCAN, whole hole": 531.81, "r²SCAN, half a hole": 531.68, "LAK, whole hole": 531.75}, "mean_energy_eV": {"r²SCAN, whole hole": 538.57, "r²SCAN, half a hole": 538.79, "LAK, whole hole": 538.54}}, {"O": "atom 135", "neighbours_(and_how_many_O_each_metal_has)": "Zn at 1.92 Å (4 O), Zn at 2.00 Å (5 O), In at 2.09 Å (5 O), Zn at 2.16 Å (6 O)", "initial-state_shift_in_r²SCAN_eV": -0.29, "cross-section_in_Mb_at_every_0.5_eV_from_528_eV": {"r²SCAN, whole hole": "0.00 0.00 0.00 0.00 0.01 0.04 0.08 0.15 0.22 0.38 0.58 0.69 0.78 0.89 1.05 1.04 0.85 0.77 0.85 0.93 0.91 0.81 0.68 0.60 0.58 0.56 0.52 0.47 0.42 0.37 0.31 0.27 0.26 0.26 0.25 0.26 0.26 0.26 0.27 0.31 0.36"}, "peaks_in_eV_(and_Mb)": {"r²SCAN, whole hole": "535.2 (1.08), 537.6 (0.94)", "r²SCAN, half a hole": "535.2 (1.04), 537.6 (1.17)", "LAK, whole hole": "535.2 (1.03), 537.6 (0.90)"}, "edge_eV": {"r²SCAN, whole hole": 532.14, "r²SCAN, half a hole": 531.96, "LAK, whole hole": 532.08}, "mean_energy_eV": {"r²SCAN, whole hole": 538.3, "r²SCAN, half a hole": 538.59, "LAK, whole hole": 538.27}}, {"O": "atom 76", "neighbours_(and_how_many_O_each_metal_has)": "Zn at 1.94 Å (4 O), In at 2.13 Å (5 O), In at 2.24 Å (5 O), In at 2.24 Å (6 O)", "initial-state_shift_in_r²SCAN_eV": 0.4, "cross-section_in_Mb_at_every_0.5_eV_from_528_eV": {"r²SCAN, whole hole": "0.00 0.00 0.00 0.00 0.00 0.02 0.08 0.20 0.41 0.68 0.98 1.07 1.00 0.88 0.73 0.62 0.57 0.57 0.58 0.63 0.68 0.67 0.60 0.58 0.59 0.61 0.57 0.52 0.45 0.36 0.32 0.32 0.33 0.34 0.35 0.36 0.35 0.32 0.29 0.28 0.28"}, "peaks_in_eV_(and_Mb)": {"r²SCAN, whole hole": "533.4 (1.07), 538.1 (0.69), 545.6 (0.36)", "r²SCAN, half a hole": "533.7 (1.20), 537.8 (0.81), 540.3 (0.78), 545.3 (0.43)", "LAK, whole hole": "533.5 (1.05), 538.1 (0.64), 540.6 (0.59), 545.5 (0.36)"}, "edge_eV": {"r²SCAN, whole hole": 531.63, "r²SCAN, half a hole": 531.44, "LAK, whole hole": 531.57}, "mean_energy_eV": {"r²SCAN, whole hole": 538.25, "r²SCAN, half a hole": 538.34, "LAK, whole hole": 538.22}}, {"O": "atom 103", "neighbours_(and_how_many_O_each_metal_has)": "Zn at 1.98 Å (4 O), Zn at 2.00 Å (4 O), In at 2.10 Å (4 O), In at 2.39 Å (6 O)", "initial-state_shift_in_r²SCAN_eV": 0.47, "cross-section_in_Mb_at_every_0.5_eV_from_528_eV": {"r²SCAN, whole hole": "0.00 0.00 0.00 0.00 0.00 0.03 0.09 0.19 0.34 0.61 0.89 1.05 1.10 0.97 0.89 0.92 0.90 0.71 0.53 0.51 0.54 0.56 0.52 0.49 0.45 0.42 0.43 0.43 0.39 0.35 0.33 0.32 0.31 0.34 0.39 0.41 0.44 0.48 0.49 0.48 0.44"}, "peaks_in_eV_(and_Mb)": {"r²SCAN, whole hole": "533.9 (1.10), 535.7 (0.93), 538.4 (0.56), 547.2 (0.49)", "r²SCAN, half a hole": "535.6 (1.20), 547.0 (0.55)", "LAK, whole hole": "533.7 (1.08), 538.3 (0.53), 547.0 (0.49)"}, "edge_eV": {"r²SCAN, whole hole": 531.74, "r²SCAN, half a hole": 531.54, "LAK, whole hole": 531.64}, "mean_energy_eV": {"r²SCAN, whole hole": 538.47, "r²SCAN, half a hole": 538.53, "LAK, whole hole": 538.44}}], "mean_spectrum_of_those_atoms": {"cross-section_in_Mb_at_every_0.5_eV_from_528_eV": {"r²SCAN, whole hole": "0.00 0.00 0.00 0.00 0.01 0.02 0.07 0.17 0.32 0.53 0.77 0.95 1.04 0.96 0.86 0.80 0.74 0.69 0.68 0.70 0.69 0.66 0.63 0.61 0.59 0.56 0.52 0.47 0.43 0.39 0.37 0.35 0.34 0.34 0.34 0.33 0.32 0.32 0.33 0.34 0.34", "r²SCAN, half a hole": "0.00 0.00 0.00 0.01 0.02 0.06 0.13 0.22 0.35 0.53 0.74 0.94 1.03 1.00 0.96 0.92 0.86 0.84 0.86 0.86 0.83 0.80 0.79 0.78 0.76 0.72 0.67 0.60 0.53 0.49 0.45 0.43 0.43 0.42 0.40 0.39 0.37 0.37 0.38 0.38 0.38", "LAK, whole hole": "0.00 0.00 0.00 0.00 0.01 0.03 0.09 0.19 0.34 0.56 0.78 0.96 1.02 0.92 0.82 0.76 0.70 0.66 0.66 0.67 0.65 0.62 0.59 0.58 0.57 0.54 0.50 0.46 0.42 0.38 0.36 0.35 0.34 0.34 0.34 0.32 0.32 0.32 0.33 0.33 0.34"}, "peaks_in_eV_(and_Mb)": {"r²SCAN, whole hole": "534.0 (1.04)", "r²SCAN, half a hole": "534.0 (1.03)", "LAK, whole hole": "533.9 (1.02)"}, "edge_eV": {"r²SCAN, whole hole": 531.79, "r²SCAN, half a hole": 531.64, "LAK, whole hole": 531.71}, "mean_energy_eV": {"r²SCAN, whole hole": 538.37, "r²SCAN, half a hole": 538.55, "LAK, whole hole": 538.34}}, "run_times": ["r²SCAN ground state, with core levels and field gradients, in VASP (162 atoms): 517 s on 16 vCPUs (Intel Xeon).", "r²SCAN single point with a core hole, and its absorption at that density, in VASP, 8 runs (162 atoms): 1,337 to 4,315 s each on 16 vCPUs (AMD EPYC, Intel Xeon).", "r²SCAN single point with half a core hole, and its absorption at that density, in VASP, 8 runs (162 atoms): 1,410 to 4,438 s each on 16 vCPUs (AMD EPYC, Intel Xeon).", "LAK single point with a core hole, and its absorption at that density, in VASP, 8 runs (162 atoms): 1,330 to 2,788 s each on 16 vCPUs (AMD EPYC, Intel Xeon).", "LAK ground state, with core levels and field gradients, in VASP (162 atoms): 810 s on 16 vCPUs (Intel Xeon)."]}